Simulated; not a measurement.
{"formula": "Na6Mo10O33", "space_group": "P-1", "property": "spin–orbit splittings at the band edges", "method": {"name": "r²SCAN with spin–orbit coupling", "program": "dft", "known_error": "In our tests on 11 semiconductors with no atom heavier than tellurium, r²SCAN's split-off energies were typically 5% under the measured ones (in Carrier and Wei, arXiv:cond-mat/0403409), while its gaps are usually too narrow, and its spin splittings have had only one test against measurement (Sakano et al., arXiv:1205.3005)."}, "notes": ["The bands, and so the gap, were made self-consistent with spin–orbit coupling, with no atom moved.", "The crystal has an inversion, which with time reversal keeps every level twofold, so no band's spins are split.", "Coordinates of k are in the reciprocal axes of the conventional cell.", "The remaining notes are on the crystal's structure and ground state.", "In a wide-gap oxide of Ti, V, Nb, Ta, Mo or W, the gap in r²SCAN is typically 0 to 15% below the measured edge of absorption, by our tests."], "caution": "The crystal's structure or ground state is in some doubt; see the notes after the results.", "structure": {"cell": {"a": 7.547, "b": 8.14, "c": 12.348, "alpha": 70.8, "beta": 70.85, "gamma": 80.2}, "sites": [["Na", "2i", 0.1247, 0.8699, 0.7558], ["Na", "2i", 0.3728, 0.5453, 0.2481], ["Na", "2i", 0.39, 0.1432, 0.2153], ["Mo", "2i", 0.0481, 0.2695, 0.5054], ["Mo", "2i", 0.1716, 0.4258, 0.6832], ["Mo", "2i", 0.2133, 0.1109, 0.9802], ["Mo", "2i", 0.2224, 0.5196, 0.9672], ["Mo", "2i", 0.451, 0.734, 0.4884], ["O", "1a", 0, 0, 0], ["O", "2i", 0.0185, 0.0642, 0.5997], ["O", "2i", 0.0108, 0.3466, 0.0085], ["O", "2i", 0.0347, 0.5803, 0.3746], ["O", "2i", 0.0954, 0.5736, 0.7639], ["O", "2i", 0.1855, 0.2498, 0.3677], ["O", "2i", 0.1707, 0.224, 0.7917], ["O", "2i", 0.1949, 0.6635, 0.5173], ["O", "2i", 0.1966, 0.0628, 0.1299], ["O", "2i", 0.2894, 0.4923, 0.0922], ["O", "2i", 0.2836, 0.309, 0.5342], ["O", "2i", 0.3578, 0.6744, 0.8497], ["O", "2i", 0.3509, 0.321, 0.9166], ["O", "2i", 0.3893, 0.972, 0.9269], ["O", "2i", 0.393, 0.8434, 0.5926], ["O", "2i", 0.4448, 0.887, 0.3563], ["O", "2i", 0.4321, 0.4711, 0.62]], "relaxed_in": "r²SCAN", "starting_structure": "a measured one from the Crystallography Open Database"}, "values": {"r²SCAN_gap_without_the_coupling_eV": 3.35, "r²SCAN_gap_with_the_coupling_eV": 3.33, "valence_top_at": "zone-boundary point k = (0, 0, 0.5)", "conduction_bottom_at": "near k = (0.54, 0.42, 0.46)", "valence_spin_splitting_meV": 0, "valence_spin_splitting_coefficient_α_eV_Å": 0, "conduction_spin_splitting_meV": 0, "conduction_spin_splitting_coefficient_α_eV_Å": 0}, "ground_state": {"method": "r²SCAN", "program": "dft", "energy_above_hull_meV_per_atom": 17, "magnetic_order": "none"}, "notes_on_the_results": {"notes": ["Without the coupling, neither edge is a threefold level that lies clear of the other bands, so no split-off energy is given.", "The remaining notes are on the crystal's structure and ground state.", "The crystal's relaxation moved far from the starting structure."]}, "run_times": {"this_property": ["r²SCAN+SOC single point with band energies (49 atoms, 18 k-points, with a search for the band edges over many further k-points): 46 s on 16 vCPUs (AMD EPYC)."]}}